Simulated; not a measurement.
{"formula": "La4Y5", "space_group": "I4/mmm", "property": "Bader charges", "method": {"name": "r²SCAN, with Bader's analysis of an all-electron density by linearised augmented plane waves (LAPW), on the structure that was relaxed by PAW", "program": "The DFT code, after a first analysis in the DFT code", "known_error": "LAPW is used since a first analysis by PAW showed a very flat density between the atoms. There a small change of the density can create, remove or multiply the electrons outside the atoms, and the DFT code warns that even a small error or strain can change an atom's charge by over 1 e. We give no figure for LAPW's own error, and these values are for one functional, one volume and one k-mesh, and for its default basis. A larger basis can still change or remove a faint maximum."}, "notes": ["Sites are numbered by element in the order of the structure's list, and are given only where an element's atoms differ by 0.05 e or more.", "A Bader charge is not an oxidation state: in a salt it's usually smaller, and in an alloy it also counts how the atoms share the space.", "Our own script averages the atoms' charges, and gives any maximum of the density on a bond between two like atoms of a non-metal or metalloid to those atoms.", "Electrons between the atoms, as in an electride, count as an atom's unless the density has a maximum there.", "The remaining notes are on the crystal's structure and ground state.", "r²SCAN can give a metal moments that are too large, or that the real one lacks, and can choose the wrong order."], "structure": {"cell": {"a": 10.974, "c": 5.366}, "sites": [["La", "8h", 0.3355, 0.3355, 0], ["Y", "2a", 0, 0, 0], ["Y", "8i", 0.3383, 0, 0]], "relaxed_in": "r²SCAN", "starting_structure": "a calculated one from the Alexandria database"}, "values": {"mean_charges_e": {"La": -0.08, "Y": 0.1}, "charges_of_unlike_sites_e": {"Y1": -0.01, "Y2": 0.12}, "mean_basin_volumes_Å3": {"La": 38.4, "Y": 33.5}, "electrons_outside_the_atoms_per_formula_unit": 0.17}, "ground_state": {"method": "r²SCAN", "program": "dft", "energy_above_hull_meV_per_atom": null, "magnetic_order": "ferrimagnetic"}, "notes_on_the_results": {"notes": ["The density has maxima away from the nuclei, whose 0.17 electrons per formula unit belong to no atom.", "Those maxima are faint: on the way to a nearby nucleus the density falls by at most 0.46%. The charges of a formula unit's atoms add up to the electrons outside the atoms, and so depend on them too.", "No other run in this record confirms LAPW's figures.", "The LAPW run was spin-polarised, and its cell of 9 atoms ended with an absolute magnetisation of 6.54 μB, for the first analysis's 6.54."]}, "run_times": {"this_property": ["r²SCAN single point with Bader charges (9 atoms, 320 k-points, spin-polarised): 54 s on 16 vCPUs (AMD EPYC).", "r²SCAN all-electron LAPW single point with Bader charges (9 atoms, 320 k-points, spin-polarised): 10 min on 4 vCPUs (Intel Xeon).", "Together these used 56 vCPU-minutes."]}}